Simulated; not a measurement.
{"formula": "CaLaIrO6", "space_group": "P-31c", "property": "Bader charges", "method": {"name": "r²SCAN, with Bader's analysis of the density", "program": "our DFT code", "known_error": "In our tests on over 100 crystals, our DFT code's and VASP's mean charges of an element differed by 0.01 e in the median, and by about 0.3 e at most, in perchlorates, where our DFT code's match a calculation with all the electrons."}, "notes": ["A Bader charge is not an oxidation state: in a salt it's usually smaller, and in an alloy it also counts how the atoms share the space.", "Our own script averages the atoms' charges, and gives any maximum of the density on a bond between two like atoms of a non-metal or metalloid to those atoms.", "Electrons between the atoms, as in an electride, count as an atom's unless the density has a maximum there.", "The values leave out spin–orbit coupling.", "The remaining notes are on the crystal's structure and ground state.", "Without a U, r²SCAN can turn an insulating oxide or halide with moments into a metal.", "The magnetic orders were compared without spin–orbit coupling, which is strong on Ir, and can change which is lowest.", "r²SCAN can give a metal moments that are too large, or that the real one lacks, and can choose the wrong order."], "caution": "The crystal's structure or ground state is in some doubt; see the notes after the results.", "values": {"mean_charges_e": {"Ca": 1.59, "La": 2.26, "Ir": 2.46, "O": -1.05}, "mean_basin_volumes_Å3": {"Ca": 11.7, "La": 19.6, "Ir": 10.1, "O": 15.0}}, "structure": {"cell": {"a": 5.559, "c": 9.825}, "sites": [["Ca", "2c", "1/3", "2/3", 0.25], ["La", "2b", 0, 0, 0], ["Ir", "2d", "2/3", "1/3", 0.25], ["O", "12i", 0.0548, 0.3855, 0.6396]], "relaxed_in": "r²SCAN", "starting_structure": "a calculated one from the Alexandria database"}, "ground_state": {"method": "r²SCAN", "program": "our DFT code", "energy_above_hull_meV_per_atom": 109, "magnetic_order": "ferromagnetic"}, "notes_on_the_results": {"notes": ["The remaining notes are on the crystal's structure and ground state.", "The Ir ions lie on a symmetry axis and, by a rough count from the net moment, may have their d level partly filled. Uniform strains that split it led to no clearly lower state, but no run started from a Jahn–Teller distortion that alternates from ion to ion. So r²SCAN could have missed a gap that needs such a distortion, or an order of the orbitals or charges."]}, "run_times": {"this_property": ["Our DFT code, r²SCAN single point with Bader charges (18 atoms, 384 k-points, spin-polarised): 36 s on 16 vCPUs (AMD EPYC)."]}}